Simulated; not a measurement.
{"formula": "RuGa3", "space_group": "P4_2/mnm", "property": "point defect", "of": {"defect": "Ge on Ga's site", "site": ["Ga", "8j", 0.3455, 0.3455, 0.2655]}, "method": {"name": "r²SCAN supercell at one k-point, searched from several starting structures in PBEsol, corrected for its size, and set against HSE06's band edges", "program": "VASP 6.6.1, with our DFT code for the band edges and the permittivity, and pydefect 0.10.1 for the correction", "known_error": "Twenty donors' levels were 0.15 eV from measured ones on average, but the seven deeper than 0.1 eV were 0.4 off and the worst 1.4; formation energies were 0.5 eV off for Schottky and Frenkel pairs, nearly all in halides, and a like calculation of neutral oxygen vacancies was 0.8 eV off."}, "notes": ["Charges from +1 to −1 were calculated, in a supercell of 64 atoms whose images lie 11.3 Å apart. There, at one mean-value k-point, away from Γ, VASP relaxed twelve defect structures with PBEsol, and then, with r²SCAN, the best at each charge that the defect held. A relaxation stops, often at its first step in the second functional, once it is predicted to gain under 4 meV more in the first or 8 meV in the second, and that gain is counted. One that runs out of steps may have up to 50 meV left. The size correction (after Kumagai and Oba) uses a static permittivity of 31 to 40 by axis. Of two sites it is on the one that is lowest at a charge of +1, by 0.11 eV in PBEsol. Its other charges were started only there, and on another site its levels may differ.", "Only the nearest neighbours are listed, so longer bonds may be left out.", "The remaining notes are on the crystal's structure and ground state.", "In an intermetallic compound, boride, carbide or silicide of a transition metal, the gap in r²SCAN can be too wide as well as too narrow."], "caution": "Some of these results are doubtful; see the notes after them.", "structure": {"cell": {"a": 6.461, "c": 6.727}, "sites": [["Ru", "4f", 0.1598, 0.1598, 0], ["Ga", "4c", 0, 0.5, 0], ["Ga", "8j", 0.3455, 0.3455, 0.2655]], "relaxed_in": "r²SCAN", "starting_structure": "a measured one from the Crystallography Open Database"}, "values": {"host_band_gap_eV": 0.8, "stable_charges": [1, 0], "further_charges_may_be_stable": true, "transition_levels": [{"charges": "+1/0", "above_valence_band_eV": 0.79, "below_conduction_band_eV": 0.01, "kind": "shallow donor"}], "formation_energy_with_fermi_level_at_valence_band_top_eV": {"+1": -0.29, "0": 0.5}, "formation_energy_with_fermi_level_in_mid_gap_eV": 0.1, "growth_for_these_energies": {"favours_the_defect": "most", "chemical_potentials_from_elements_at_0_K_eV": {"Ge": 0.0, "Ga": -0.28}, "in_equilibrium_with": ["elemental Ge", "solid RuGa₂ from the Materials Project"]}}, "ground_state": {"method": "r²SCAN", "program": "our DFT code", "energy_above_hull_meV_per_atom": 0, "magnetic_order": "none"}, "notes_on_the_results": {"notes": ["Aligned by the mean electrostatic potential, HSE06's valence-band top lies 0.12 eV below r²SCAN's, and its conduction-band bottom 0.09 eV above r²SCAN's, whose gap is 0.59 eV with the supercell's settings. Unless it is said below, a deep level stays put while those edges move, so its depth changes by that edge's shift.", "The level (+1/0) is shallow: no deeper state of its electron was found by a search that began in PBEsol, and a hydrogen-like model with a calculated band mass of 0.72 free-electron masses binds it by under 0.01 eV.", "At a charge of +1, it has 3 Ru at 2.42 to 2.52 Å and 3 Ga at 2.84 to 2.94 Å, where Ga had 3 Ru at 2.46 to 2.57 Å and 3 Ga at 2.82 to 2.91 Å.", "This method can miss carriers that trap themselves on low-spin Co in its oxides, so it may miss one on Ru here, and a shallow level may in truth be deep. At a charge of −1 the extra electrons spread widely from each of the search's usual starting structures that settled in PBEsol, whose conduction band lies too low. A DX centre isn't ruled out.", "With the Fermi level at the valence-band top, the formation energy is 1.40 eV at a charge of −1. By these runs that charge is never stable, and in a larger cell the defect may not keep it.", "With the Fermi level less than 0.29 eV above the valence-band top its energy is below zero, so it would form until it had pushed the Fermi level back."]}, "run_times": {"this_property": ["Our DFT code, r²SCAN single point (16 atoms, 36 k-points): 17 s on 4 vCPUs (Intel Xeon).", "Our DFT code, HSE06 single point with band energies (16 atoms, 54 k-points, bands at 5 k-points): 3.5 min on 16 vCPUs (Intel Xeon).", "Our DFT code, r²SCAN single point with band energies (16 atoms, 5×5×5 k-mesh, bands at 4 k-points): 21 s on 4 vCPUs (Intel Xeon Platinum 8259CL).", "Our DFT code, r²SCAN DFPT Γ-point phonons, permittivity and Born charges with their ground state (16 atoms, 5×5×5 k-mesh, further k-points of its own for the field's response): 2.9 min on 16 vCPUs (AMD EPYC).", "pydefect, finite-size charge corrections, 11 runs: 2 to 3 s each on 4 vCPUs (AMD EPYC), summing to 31 s.", "Its runs, timed or not, include those on the perfect crystal, and any on an element, but not those behind its hull of competing phases."]}}